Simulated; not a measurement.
{"formula": "NaNd2IrO6", "space_group": "P2_1/c", "property": "refractive index and optical absorption", "method": {"name": "r²SCAN by independent particles, moved to HSE06's gap, without excitons, local fields, phonons or spin–orbit coupling", "program": "our DFT code", "known_error": "We have no test on magnets or with 4f electrons held in the core, and in our tests on 54 other crystals with direct gaps over 1.2 eV, it missed the refractive index measured below the gap by 3% on average."}, "notes": ["Spin–orbit coupling, which is left out, may change the gap and this spectrum.", "Spin–orbit coupling, which is left out, may lower the onsets.", "The onsets share the error of HSE06's gap. In our one test on a magnet of a 4d or 5d metal HSE06's gap was about 2 eV wider than the measured one, and in 44 magnetic insulators of 3d metals it missed by 0.7 eV on average.", "The remaining notes are on the crystal's structure and ground state.", "Nd is calculated as trivalent, with its 4f electrons held in the core, so their moment and levels are left out. Its PAW file is pslibrary's, regenerated with an added f projector that was set by agreement with VASP.", "r²SCAN can choose the wrong magnetic order, or give one to a crystal that really has none."], "caution": "Some of these results are doubtful; see the notes after them.", "values": {"refractive_index_at_long_wavelengths": 2.38, "electronic_permittivity": 5.68, "refractive_index_at_589_nm": 2.41, "refractive_index_at_589_nm_by_polarisation": {"at 12° from c": 2.15, "at 21° from a": 2.24, "along b": 2.8}, "birefringence_at_long_wavelengths": 0.205, "birefringence_at_589_nm": 0.656, "abbe_number": null, "onset_of_direct_absorption_at_1_per_μm_eV": 1.64, "onset_above_band_gap_eV": 0.05, "onset_of_direct_absorption_at_10_per_μm_eV": 1.71, "direct_absorption_at_589_nm_per_μm": 7.8, "efficiency_of_an_ideal_solar_cell_0.5_μm_thick_by_direct_absorption_percent": 26.7}, "structure": {"cell": {"a": 5.498, "b": 5.908, "c": 9.518, "beta": 123.13}, "sites": [["Na", "2a", 0, 0, 0], ["Nd", "4e", 0.2245, 0.0736, 0.7441], ["Ir", "2d", 0.5, 0, 0.5], ["O", "4e", 0.1493, 0.1753, 0.4468], ["O", "4e", 0.279, 0.722, 0.438], ["O", "4e", 0.3776, 0.0452, 0.2629]], "relaxed_in": "r²SCAN", "starting_structure": "a measured one from the Crystallography Open Database"}, "ground_state": {"method": "r²SCAN", "program": "our DFT code", "energy_above_hull_meV_per_atom": 0, "magnetic_order_without_4f_moments": "antiferromagnetic"}, "notes_on_the_results": {"notes": ["Every transition is moved up by 1.24 eV, which makes the least direct gap 1.59 eV, as in HSE06. That is also its band gap.", "The transition across r²SCAN's least direct gap is forbidden or nearly so: its Kane energy 2|p|²/m is under 0.01 eV. No transition at that point up to 3.0 eV higher has a mean Kane energy of 1 eV.", "Some polarisation reaches 1 per μm at 1.61 eV, and at 1.69 eV all of them do, a spread of 0.08 eV. The first polarisation lies along b and the last at 11° from a, 90° apart.", "Up to 9 eV, the mean ε₂, smoothed, has 5 peaks, of which the lowest in energy and the most prominent are 5.6 at 1.8 eV, 2.2 at 2.6 eV, 4.9 at 3.9 eV and 5.4 at 7.7 eV.", "Light of 589 nm lies above the direct gap, so the index there is the real part of a complex one, which we haven't tested and which can change fast with the wavelength. The mean index rises by 0.9394 from 656 to 486 nm, for an Abbe number of 1.5, which doesn't count, since the crystal absorbs at or near those wavelengths.", "Sunlight (AM1.5G) offers 25.8 mA/cm² above the band gap of 1.59 eV, of which a film 500 nm thick on a mirror, with no reflection at its front, absorbs 22.5. With only the radiative loss of a perfect absorber with that gap, a film's efficiency would be 26.7%. That is as uncertain as the absorption near the edge.", "The shift exceeds the gap that it corrects, so the strength of the absorption near the edge is uncertain. Where that absorption is strong, the index is uncertain too, even at long wavelengths. In a magnet one shift for all transitions is crude, and those within an ion's own shell, which colour many such crystals, are missing. If p, d or f levels of Ir form a band edge, spin–orbit coupling mixes them, which can brighten a weak or forbidden transition, though not one that parity forbids, and can shrink the spread between polarisations. The 4f electrons of Nd are held in the core, so every transition from or to them is missing, and the real crystal can absorb light below these onsets.", "HSE06 can hold up moments and open a false gap in a compound of a 4d or 5d metal that is really a metal, as many ruthenates and molybdates are.", "The remaining notes are on the crystal's structure and ground state.", "Without a U, the gap in r²SCAN of a compound with moments on an open d shell can be several times too narrow.", "The ground state leaves out spin–orbit coupling, which is strong on Ir, and can change or remove the moments, and with them the order and any gap.", "By the formula's charges, its Ir has four 5d electrons, and in an octahedron spin–orbit coupling usually leaves such an ion with no moment (J = 0). So the real crystal may well have no moments on Ir, and no order of them. In our tests K₂OsBr₆ and Ba₂YIrO₆ kept their moments even with the coupling, though both are really non-magnetic (Warzanowski et al., doi:10.1103/PhysRevB.108.125120, 2023; and Hammerath et al., arXiv:1707.06027, 2017)."]}, "run_times": {"this_property": ["Our DFT code, HSE06 single point with band energies (40 atoms, 18 k-points, bands at 7 k-points, spin-polarised): 16 min on 32 vCPUs (AMD EPYC).", "Our DFT code, r²SCAN single point with independent-particle optics, 2 runs (40 atoms, 96 k-points, spin-polarised): 1.9 min (1 k-point for the optics, 106 empty bands) and 85 min (174 empty bands) on 16 vCPUs (AMD EPYC).", "Together these used 32 vCPU-hours."]}}